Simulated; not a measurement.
{"formula": "La2WO6", "space_group": "P2_12_12_1", "property": "point defect", "of": {"defect": "Co on W's site", "site": ["W", "4a", 0.051, 0.7287, 0.819]}, "method": {"name": "DD-RSH-CAM supercell at one k-point, with the atoms held where r²SCAN left them after a search in PBEsol, and corrected for its size", "program": "VASP 6.6.1, with our DFT code for the band gap and the permittivities, and pydefect 0.10.1 for the correction", "known_error": "Only four levels of V to Ni in semiconductors were checked, which were 0.5 eV from measured ones on average and up to 1.2."}, "notes": ["The remaining notes are on the crystal's structure and ground state.", "In a wide-gap oxide of Ti, V, Nb, Ta, Mo or W, the gap in r²SCAN is typically 0 to 15% below the measured edge of absorption, by our tests."], "caution": "Some of these results are doubtful; see the notes after them.", "values": {"stable_charges": null, "transition_levels": null}, "structure": {"cell": {"a": 7.517, "b": 10.39, "c": 12.809}, "sites": [["La", "4a", 0.02, 0.2229, 0.4131], ["La", "4a", 0.0676, 0.0844, 0.9154], ["La", "4a", 0.2367, 0.0476, 0.1739], ["La", "4a", 0.2387, 0.5544, 0.3657], ["W", "4a", 0.0353, 0.3778, 0.1308], ["W", "4a", 0.051, 0.7287, 0.819], ["O", "4a", 0.0011, 0.2928, 0.8162], ["O", "4a", 0.0227, 0.5576, 0.7701], ["O", "4a", 0.0256, 0.2033, 0.081], ["O", "4a", 0.0286, 0.9433, 0.0704], ["O", "4a", 0.0496, 0.5451, 0.2069], ["O", "4a", 0.0986, 0.9474, 0.4814], ["O", "4a", 0.1514, 0.2485, 0.6107], ["O", "4a", 0.1746, 0.6571, 0.9351], ["O", "4a", 0.1747, 0.3042, 0.2485], ["O", "4a", 0.1768, 0.8821, 0.8505], ["O", "4a", 0.1788, 0.8518, 0.2943], ["O", "4a", 0.2509, 0.5897, 0.5556]], "relaxed_in": "r²SCAN", "starting_structure": "a calculated one from the Materials Project"}, "ground_state": {"method": "r²SCAN", "program": "our DFT code", "energy_above_hull_meV_per_atom": 7, "magnetic_order": "none"}, "notes_on_the_results": {"notes": ["Charges from +3 to −4 were calculated, in a supercell of 144 atoms whose images lie 12.8 Å apart. There, at one mean-value k-point, away from Γ, VASP relaxed 42 defect structures with PBEsol, and then, with r²SCAN, the best at each charge that the defect held. A relaxation stops, often at its first step in the second functional, once it is predicted to gain under 4 meV more in the first or 8 meV in the second, and that gain is counted. One that runs out of steps may have up to 50 meV left. The size correction (after Kumagai and Oba) uses a static permittivity of 28 to 48 by axis. Of two sites it is on the one that is lowest at a charge of −3, by 1.26 eV in PBEsol. Its other charges were started only there, and on another site its levels may differ.", "VASP then ran DD-RSH-CAM on eight of the defect's structures and on the perfect cell, with the atoms held. Those are the states that were stable in r²SCAN or might become so, with any other spin that lay lowest in PBEsol but that neither of the two could hold, and the hybrid hasn't tested any other charge. The valence-band top is the perfect cell's highest level, moved by r²SCAN's step from its k-point to the true top, and the gap of 5.8 eV is DD-RSH-CAM's by our DFT code. These values leave out spin–orbit coupling, which narrows the ground state's gap by 0.09 eV. DD-RSH-CAM's share of exact exchange falls from 100% at short range to 21% at long range, which is the inverse of the crystal's electronic permittivity, and is half way between at 0.3 Å. Where a band edge is made of d levels whose shell isn't full, DD-RSH-CAM's gap can be far too wide: by 1 to 3 eV in the monoxides from MnO to NiO (Liu et al., 2020, J. Phys.: Condens. Matter 32, 015502). In our tests it is 0.7 eV too wide in TiO₂, whose shell is empty, and in LiCoO₂, whose cobalt has no moment, it is 6.5 eV where HSE06 gives 4.2.", "Its levels in DD-RSH-CAM aren't settled, since not every run finished soundly.", "Counting from the valence-band top, the study from r²SCAN's energies, in HSE06's gap of 4.7 eV, has (+3/+2) at 0.46 eV; (+2/0) at 0.97 eV; (0/−1) at 1.26 eV; (−1/−2) at 1.98 eV; (−2/−3) at 2.61 eV; (−3/−4) at 3.45 eV. That puts (+3/+2) 4.29 eV, (+2/0) 3.78 eV, (0/−1) 3.48 eV, (−1/−2) 2.77 eV, (−2/−3) 2.14 eV and (−3/−4) 1.30 eV below HSE06's conduction-band bottom. Not all of that study's levels are settled.", "These further numbers aren't settled. By DD-RSH-CAM's own states, at +3, +2, +1, −1, −2, −3 and −4, (+2/+1) lies 1.40 eV above the valence-band top, (+1/−2) lies 2.11 eV above the valence-band top and (−2/−4) lies 2.48 eV above the valence-band top.", "The remaining notes are on the crystal's structure and ground state.", "The crystal lies 7 meV per atom above another structure of this formula, one from the Materials Project in space group P2_12_12_1 too but with its atoms arranged differently."]}, "run_times": {"this_property": ["Our DFT code, r²SCAN DFPT permittivity and Born charges with their ground state (72 atoms, 12 k-points, further k-points of its own for the field's response): 7 s on one H100 GPU.", "Our DFT code, RPA@r²SCAN dielectric matrix at one q-point with its ground state (72 atoms, 1 k-point, 4,173 empty bands, 100 eV screening cutoff): 6.9 min on 16 vCPUs (AMD EPYC).", "Our DFT code, DD-RSH-CAM single point (72 atoms, 4 k-points): 4.8 min on 32 vCPUs (AMD EPYC).", "Our DFT code, DD-RSH-CAM's screened stand-in single point with band energies (72 atoms, 4 k-points, bands at 5 k-points): 11 min on 32 vCPUs (AMD EPYC).", "Our DFT code, r²SCAN single point (72 atoms, 12 k-points): 78 s on 4 vCPUs (Intel Xeon Platinum 8259CL).", "Our DFT code, HSE06 single point with band energies (72 atoms, 4 k-points, bands at 5 k-points): 13 min on 32 vCPUs (AMD EPYC).", "Our DFT code, r²SCAN single point with band energies (72 atoms, 24 k-points, bands at 4 k-points): 2.6 min on 4 vCPUs (Intel Xeon 6975P-C).", "Our DFT code, r²SCAN DFPT Γ-point phonons, permittivity and Born charges with their ground state (72 atoms, 12 k-points, further k-points of its own for the field's response): 10 min on 16 vCPUs (AMD EPYC).", "pydefect, finite-size charge corrections, 59 runs: 2 to 4 s each on 4 vCPUs, summing to 2.6 min.", "Its runs, timed or not, include those on the perfect crystal, and the semilocal search for the defect's structures."]}}